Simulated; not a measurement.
{"formula": "K3CuNi2F9", "space_group": "C2/m", "property": "magnetic ground state among collinear orders", "method": {"name": "r²SCAN+U (U = 2.4 eV on Ni)", "program": "dft", "known_error": "On oxides and halides with a U in our tests, it told rightly whether a magnet has a net moment or is an antiferromagnet in 158 of 184, missed measured ordered moments by 0.3 μB on average, and gave an order to 10 of 11 that really have none. Its competing phases and elements may have used any of our builds. Put on one zero, their energies agreed within 0.13 meV per atom in nine of ten, but about one magnetic run in fifty ended in another state."}, "notes": ["The moments are spins alone, and a site's is that within a sphere whose radius is about 0.4 of its atom's shortest bond.", "A label such as F1 counts that element's sites, in the structure's order."], "caution": "Some of these results are doubtful; see the notes after them.", "structure": {"cell": {"a": 9.994, "b": 5.598, "c": 6.969, "beta": 92.36}, "sites": [["K", "2a", 0, 0, 0], ["K", "4i", 0.3298, 0, 0.6675], ["Cu", "2c", 0, 0, 0.5], ["Ni", "4i", 0.3374, 0, 0.1657], ["F", "2b", 0, 0.5, 0], ["F", "4e", 0.25, 0.25, 0], ["F", "4i", 0.1829, 0, 0.3306], ["F", "8j", 0.0748, 0.2446, 0.6677]], "relaxed_in": "r²SCAN+U (U = 2.4 eV on Ni)", "starting_structure": "a calculated one from the Alexandria database"}, "values": {"magnetic_order": "antiferromagnetic", "kind_of_order_is_decided_in_this_method": true, "net_moment_μB_per_formula_unit": 0.0, "site_moments_μB": {"Cu": [0.76, -0.76], "Ni": [1.72, -1.72], "F1": [0.04, -0.04]}, "list_of_orders": [{"order": "spins opposed in all of the Cu–Ni pairs at 4.01 Å and all of the Ni–Ni pairs at 4.01 Å", "energy_meV_per_magnetic_atom": -21}, {"order": "the ground state's order (spins opposed in 2/3 of the Cu–Ni pairs at 4.01 Å and 2/3 of the Ni–Ni pairs at 4.01 Å)", "energy_meV_per_magnetic_atom": -21}, {"order": "spins opposed in 1/3 of the Cu–Ni pairs at 4.01 Å and 2/3 of the Ni–Ni pairs at 4.01 Å", "energy_meV_per_magnetic_atom": -13.0}, {"order": "Cu opposed to Ni (spins opposed in all of the Cu–Ni pairs at 4.01 Å and none of the Ni–Ni pairs at 4.01 Å)", "energy_meV_per_magnetic_atom": 0}]}, "ground_state": {"method": "r²SCAN+U", "program": "dft", "energy_above_hull_meV_per_atom": 11}, "notes_on_the_results": {"notes": ["By their coarse meshes of k-points, the list's energies can be several meV off.", "The crystal's relaxation began in space group P-3m1 with 15 atoms in the primitive cell, and didn't keep that symmetry.", "Spins are opposed in all of the Cu–Ni pairs at 3.95 Å and in all of the Ni–Ni pairs at 3.99 Å. The spins form alternating (010) layers, 2.8 Å apart. The pairs that F bridges at over 140° are Cu–F–Ni at 3.95 Å (177°) and 4.18 Å (176°), 2/3 opposed; and Ni–F–Ni at 3.99 Å (180°) and 4.06 Å (180°), 2/3 opposed.", "This is the lowest state found from 12 collinear starts. The list's distances and energies, per Cu or Ni atom, are from rougher runs with fewer k-points, on the structure to which parallel spins first relaxed. With the two compared states relaxed and with the full k-points, this state lies 19.2 meV per Cu or Ni atom below the state that parallel spins led to. The order that is lowest in the list has no final run to set against this one, so the pattern of the opposed spins is in doubt. Some spins of a parallel start turned over by themselves, so there is no relaxed parallel state to compare with. The list leaves out further states, from −12.4 up. In the list, the state at 0 is a metal.", "The state that parallel spins led to gains 67 meV per Cu or Ni atom by a distortion that changes the crystal's symmetry, to which an opposed order led, and the comparison allows for that.", "The crystal has moments on Cu, which has no U, and in our tests on such compounds the gap in r²SCAN+U was typically a third of HSE06's."]}}